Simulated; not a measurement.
{"formula": "Ag2Bi2US6", "space_group": "C2/m", "property": "magnetic ground state among collinear orders", "method": {"name": "r²SCAN+rVV10", "program": "dft", "known_error": "On compounds of Ce, Yb and the actinides in our tests, it told rightly whether a magnet has a net moment or is an antiferromagnet in 29 of 41, and gave moments to 30 of 43 that have no magnetic order. Its competing phases and elements may have used any of our builds. Put on one zero, their energies agreed within 0.13 meV per atom in nine of ten, but about one magnetic run in fifty ended in another state."}, "notes": ["The moments are spins alone, and a site's is that within a sphere whose radius is about 0.4 of its atom's shortest bond.", "A label such as S1 counts that element's sites, in the structure's order.", "The values with spin–orbit coupling rest on a further run, with no atom moved and the spins started along c. All the others leave it out. A small change in an actinide's spin doesn't show that the coupling matters little.", "A partly filled 5f shell has several states in r²SCAN, and a calculation can end in one that is up to 0.1 eV per atom above the lowest, with another gap and another ranking of the magnetic orders.", "The moments on uranium are the spins alone, without the orbital moment, which opposes the spin and is usually as large or larger. The real moments on uranium, and their order, may be quite different, or they may vanish.", "The fillings of the 5f orbitals in these states weren't compared, so some of the difference between them may not be a coupling of the spins.", "r²SCAN puts the filled 5f levels of uranium too high and the empty ones too low, so the real gap may be much wider than r²SCAN's.", "The ground state's two gaps alone don't show whether spin–orbit coupling has inverted the bands.", "With spin–orbit coupling a gap in r²SCAN+rVV10 is usually too narrow, unless the bands are inverted, so it needn't be nearer the real one than the gap without."], "caution": "Some of these results are doubtful; see the notes after them.", "structure": {"cell": {"a": 7.07, "b": 12.059, "c": 6.471, "beta": 110.15}, "sites": [["Ag", "4g", 0, 0.1611, 0], ["Bi", "4h", 0, 0.331, 0.5], ["U", "2c", 0, 0, 0.5], ["S", "4i", 0.2377, 0, 0.2526], ["S", "8j", 0.2423, 0.1652, 0.7508]], "relaxed_in": "r²SCAN+rVV10", "starting_structure": "a calculated one from the Alexandria database"}, "values": {"magnetic_order": "antiferromagnetic", "kind_of_order_is_decided_in_this_method": true, "net_moment_μB_per_formula_unit": 0.0, "site_moments_μB": {"U": [1.92, -1.92], "S1": [0.04, -0.04]}, "with_spin_orbit": {"sizes_of_spin_moments_μB": {"U": 1.78}}, "without_it_on_the_same_k_points": {"sizes_of_spin_moments_μB": {"U": 1.92}}, "list_of_orders": [{"order": "the ground state's order (spins opposed in none of the U–U pairs at 6.48 Å and all at 6.99 Å)", "energy_meV_per_magnetic_atom": -63}, {"order": "spins opposed in all of the U–U pairs at 6.48 Å and none at 6.99 Å", "energy_meV_per_magnetic_atom": -60}, {"order": "spins opposed in none of the U–U pairs at 6.48 Å and half at 6.99 Å", "energy_meV_per_magnetic_atom": -17.4}, {"order": "spins opposed in all of the U–U pairs at 6.48 Å and all at 6.99 Å", "energy_meV_per_magnetic_atom": -15.2}, {"order": "parallel spins", "energy_meV_per_magnetic_atom": 0}]}, "ground_state": {"method": "r²SCAN+rVV10", "program": "dft", "energy_above_hull_meV_per_atom": 30}, "notes_on_the_results": {"notes": ["By their coarse meshes of k-points, the list's energies can be several meV off.", "The crystal's relaxation moved far from the starting structure.", "Spins are parallel out to 6.47 Å, and opposed in all of the U–U pairs at 6.99 Å and in none at 7.07 Å. The spins form alternating (010) layers, 6.0 Å apart. With its spins parallel, the net moment is 2.00 μB per formula unit, which counts the spin outside the spheres too.", "This is the lowest state found from 11 collinear starts. The list's distances and energies, per U, are from rougher runs with fewer k-points, on the structure relaxed from parallel spins. With the two compared states relaxed and with the full k-points, this state lies 80 meV per U below parallel spins. The list leaves out further states, from −1.8 up."]}}